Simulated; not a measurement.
{"formula": "PdPt3Ag2", "space_group": "P-3m1", "property": "magnetic ground state among collinear orders", "method": {"name": "r²SCAN", "program": "dft", "known_error": "On metals with no moment on V to Ni or in an f shell in our tests, it told rightly whether a magnet has a net moment or is an antiferromagnet in 4 of 7, gave moments to 7 of 18 that have no magnetic order, and made weak magnets' moments several times too large. Its competing phases and elements may have used any of our builds. Put on one zero, their energies agreed within 0.13 meV per atom in nine of ten, but about one magnetic run in fifty ended in another state."}, "notes": ["The moments are spins alone, and a site's is that within a sphere whose radius is about 0.4 of its atom's shortest bond.", "A label such as Pt2 counts that element's sites, in the structure's order.", "The values with spin–orbit coupling rest on a further run, with no atom moved and the spins started along c. All the others leave it out."], "caution": "Some of these results are doubtful; see the notes after them.", "structure": {"cell": {"a": 2.774, "c": 14.154}, "sites": [["Pd", "1a", 0, 0, 0], ["Pt", "1b", 0, 0, 0.5], ["Pt", "2d", "1/3", "2/3", 0.1626], ["Ag", "2d", "1/3", "2/3", 0.6691]], "relaxed_in": "r²SCAN", "starting_structure": "a calculated one from the Open Quantum Materials Database"}, "values": {"magnetic_order": "ferromagnetic", "kind_of_order_is_decided_in_this_method": false, "net_moment_μB_per_formula_unit": 0.62, "magnetisation_T": 0.077, "site_moments_μB": {"Pd": 0.41, "Pt2": 0.11}, "spin_polarisation_at_fermi_level_percent": -32, "with_spin_orbit": {"sizes_of_spin_moments_μB": {"Pd": 0.4, "Pt": {"from": 0.0, "to": 0.15}}, "net_spin_moment_μB_per_formula_unit": 0.69}, "without_it_on_the_same_k_points": {"sizes_of_spin_moments_μB": {"Pd": 0.45, "Pt": {"from": 0.04, "to": 0.18}}, "net_spin_moment_μB_per_formula_unit": 0.84}, "list_of_orders": [{"order": "parallel spins", "energy_meV_per_magnetic_atom": 0}, {"order": "spins opposed in all of the Pd–Pd pairs at 14.15 Å", "energy_meV_per_magnetic_atom": 0.5}, {"order": "no moments", "energy_meV_per_magnetic_atom": 19.6}]}, "ground_state": {"method": "r²SCAN", "program": "dft", "energy_above_hull_meV_per_atom": 10}, "notes_on_the_results": {"notes": ["By their coarse meshes of k-points, the list's energies can be several meV off.", "The polarisation is averaged over about 0.1 eV, and is negative since it favours the minority spin.", "The magnetic order is undecided, since the lowest states are too close to rank with confidence. One of them has opposed spins and no net moment, and the values are for another. DFT often gives a metal weak moments that the real one lacks, so this one's may not be real.", "This is the lowest state found from six collinear starts. The list's distances and energies, per Pd, are from rougher runs with fewer k-points, on the structure relaxed from parallel spins. With the full k-points, and relaxed only where that promised a gain, the best other state lies 0.3 meV per Pd higher.", "Its states at the Fermi level have no value with spin–orbit coupling, since the ground state and the further runs with it and without it don't all have the same net moment, which may or may not be the coupling's doing."]}}